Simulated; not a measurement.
{"film": "amorphous In–Ga oxide (In:Ga = 1:5)", "defect": "one or two trapped holes", "series": "Trapped holes in amorphous In–Ga oxide (In:Ga = 1:5), from site to site", "method": "Plane-wave PAW DFT in our DFT code, at the one k-point (¼, ¼, ¼) and at the film's own fixed lattice. r²SCAN found the structures, with the middle of a smooth cutoff at 330 eV in the searches and then at 540 eV. HSE06, DD-PBE0 and HISS are single points at those structures, at 510 eV. DD-PBE0 has 1/ε∞ = 0.298 of exact exchange, by the film's calculated ε∞, and HISS is a double range-separated hybrid. An even number of electrons was relaxed without spin, and then tested for a lower magnetic state in r²SCAN, but not in the hybrids. \"HSE06, relaxed\" is no single point, but has each structure converged again in HSE06. At each charge DFT relaxed starting structures about the site. Where a first round of those gave a form of the wanted sort, with an even number of electrons, a learned potential proposed more. The lowest form of that sort was taken, which needn't be the lowest in the cell. Where hops were searched, it then settled, step by step, into any lower minimum that it reaches with its charge kept, either over less than 0.2 eV or, if that minimum is no hop away, by a way no higher than its lowest hop. The film wasn't annealed about it. No atom comes or goes, and charge 0 is the perfect film. At +2 two O are bonded, as a peroxide. The first starts lay within about 3.5 Å of the chosen O, and were followed wherever they relaxed to. At +1 one hole is trapped, within 4.2 Å of the chosen O, and may lie on other atoms. A single hole counts as trapped if two atoms have at least 0.45 of its spin in r²SCAN, by Hirshfeld's moments. r²SCAN tends to spread a hole, and to distort the film too little about it. It may find none where a hybrid would, and the hybrids' single points may bind one too weakly. That, or a missed form, would make the correlation energy U too low. So a hole was also relaxed in HSE06 directly, with the metals pushed back from one O near the defect, and the spin set there. It began from r²SCAN's lowest minimum, or from the form with no hole, and r²SCAN's starts may include its result. In \"HSE06, relaxed\", levels and comparisons between sites take the lower of the two forms, unless that hole went over 4.2 Å away. Where it's over 0.1 eV the lower, those comparisons leave out the other methods' values that involve this charge, as a film's means always do. They leave out those values in every method where HSE06's hole didn't stay at the defect, and r²SCAN's lies over 0.2 eV above one that spread or went elsewhere. A formation energy has the Fermi level at the same method's conduction edge and has Kumagai and Oba's correction for a charge's images. A level (q/q′) is the Fermi level at which those charges' lowest forms tie. Unless they say otherwise, levels are counted from the same method's conduction edge in the perfect cell, with its atoms at rest, so a positive one is in the band. The valence edge is that cell's highest filled level, and a level under it means that the holes would rather be in the band. Two charges' forms may lie at different places, and what is calculated from both then includes the energy of that move. The edges are from a 2×2×2 mesh through Γ. Electrons that spread over more than a quarter of the atoms are the band's, and give no value. Atoms' charges and spins, lengths and harmonic wavenumbers are r²SCAN's, the last with all but the defect's own atoms held. A free energy adds the ideal gases, those atoms' modes and an O₂'s spin states, less the chosen O's three modes for each O of the film that those atoms include or replace, and no other change in the film's vibrations or edges. To see whether the glass itself had relaxed, each of r²SCAN's forms was undone and relaxed, which can miss a gain. A form one hop away wasn't, and may include one. It's the end of a hop that was recorded, and others may end lower. In, Ga and Zn count as bonded to O, F or N within 2.65, 2.35 and 2.5 Å, and to Cl within 0.35 more. Two anions are bonded within 2.1 Å, or 2.3 with Cl. A metal's count of O leaves out an added O₂. Its bond to O is broken or made if it passes that length by 0.15 Å on both sides. Coordinates are in Å from the middle of the defect's anions, or from the O that has most of a lone hole, as are a form's distances to the chosen site and to other forms. The film's change leaves out any atom that is added or taken out, with its bonds.", "film's_making": "The film is modelled by 8 cubic, periodic and stoichiometric cells of 180 atoms, with no surface and no hydrogen of their own. A learned potential cooled each from a melt, at 10 K/ps from 1,900 to 700 K, at no pressure. r²SCAN relaxed the cells to zero pressure, though a cube keeps a shear stress of about 1 GPa, and aged them: it put a vacancy (neutral, and +2) or a proton at each O, or a hydride beside each metal atom, relaxed, undid that and relaxed again, and kept any form that was over 0.04 eV lower with no O–O or metal–metal bond. A wider search can still find lower ones. A sputtered or ALD film isn't made so, and its structure may differ.", "known_errors": "At 30 sites of ten such defects in three compositions, r²SCAN's search was repeated with up to twice the starts and other random shakes. Of their 55 forms, 51 kept their energy within 0.05 eV. The other four differed by 0.3 to 0.5 eV (20 to 35% of r²SCAN's mean gap), two each way, so a search can miss a lower form. In cells four times as large, relaxed again in r²SCAN at the lower cutoff and with no new search, 55 formation energies moved by 0.13 eV, and 39 levels by 0.12 (root mean squares; both about 9% of that gap). Those of charged added O, of two holes and of two trapped electrons moved by up to 0.5. One lone hole spread further there. At the same structures, 16 r²SCAN levels differed in VASP by 0.04 eV, and 47 formation energies by 0.08 (root mean squares; 3 and 6% of that gap). From each method's conduction edge, 27 two-electron levels of added O, and of N, F or Cl in an O's place, lay on average 0.60 eV higher in r²SCAN than in the RPA with G₀W₀'s edge, and 0.42 higher in HSE06 (20 and 14% of G₀W₀'s gap). DD-PBE0's and HISS's differed from the RPA's by 2 and 4% of it (root mean squares).", "lab_check": "No energy or level of this defect in an amorphous film was compared with a measurement, so those and their trends with composition are unchecked. We found no sound measured energy of a peroxide of In, Ga or Zn. In crystals, the enthalpies of making Li₂O₂, SrO₂ and BaO₂ from their metals' oxides and O₂ were compared with measured ones, at 298 K and with r²SCAN's harmonic modes. HSE06's were too high by 0.29 eV for each added O (a root mean square; 49% of their size), which misses our bar of 0.2 eV, DD-PBE0's by 49%, HISS's by 41% and r²SCAN's by 27%. HSE06's changes between metals were off by 17% of the measured changes, within our bar of 50%. In crystalline β-Ga₂O₃ a spin resonance is put down to a hole that traps itself on one O, though that is disputed. r²SCAN's search found none there, which is a miss. HSE06's direct relaxation was added after that, and so doesn't count, but traps one, with its level 0.14 eV (3% of the gap) over the valence edge. HSE06's gap of amorphous InGaZnO₄ is 21% under measured ones, and DD-PBE0's and HISS's are 8 to 9% over.", "cell": {"atoms": "In12 Ga60 O108", "side_Å": 12.98, "film's_density_g/cm³": 5.5}, "site": "cell 8, site 130, an O that was chosen for having the largest share of its cell's highest filled level in r²SCAN", "that_O_in_the_perfect_film": {"its_metals_(and_how_many_O_each_has)": "Ga at 1.86 Å (6 O), In at 2.03 Å (6 O), In at 2.13 Å (6 O)", "Bader_charge_e": -1.3, "electron's_potential_energy_over_the_mean_at_O_eV": 1.16, "atoms_within_3.5_Å_of_it_xyz": "O 0.00 0.00 0.00; Ga -0.38 -1.07 -1.47; In 0.44 0.04 1.98; In -0.76 1.86 -0.70; O 1.59 -0.94 -1.84; O -0.46 2.02 1.59; O -0.98 0.55 -2.36; O -1.96 -1.77 -0.52; O 2.49 0.66 1.01; O 1.24 -2.14 1.25; O -2.66 1.18 0.10; In 2.73 -1.18 0.02; O 1.35 2.30 -1.32; O -1.64 0.02 2.80; Ga -2.27 1.52 1.89; Ga -3.33 -0.50 -0.38; Ga 2.45 2.36 0.28"}, "cell's_gap_eV": {"r²SCAN": 1.92, "HSE06": 3.04, "DD-PBE0": 4.22, "HISS": 4.04, "HSE06, relaxed": 3.08}, "calculated_static_permittivity_in_the_correction": 11.8, "charges": [{"charge": "+2", "starting_structures": "46, of which 1 shared their charge with a band, or had no bond to hold it", "it_is": "a peroxide ion", "bonds": ["O–O at 1.470 Å"], "its_anions": [{"atom": "O", "its_metals_(and_how_many_O_each_has)": "Ga at 1.87 Å (5 O), Ga at 2.09 Å (6 O)", "Bader_charge_e": -0.73}, {"atom": "O", "its_metals_(and_how_many_O_each_has)": "Ga at 2.02 Å (5 O), Ga at 2.07 Å (5 O)", "Bader_charge_e": -0.7}], "from_the_chosen_site_Å": 6.65, "film's_change": {"furthest_move": "O by 0.90 Å", "move_over_0.5_Å": "3 O and 2 Ga", "bonds_broken": "2 In–O and 2 Ga–O", "bonds_made": "2 Ga–O"}, "atoms_within_3.5_Å_xyz": "O -0.54 -0.50 -0.09; O 0.54 0.50 0.09; Ga -0.38 1.47 1.60; Ga 0.01 -2.18 0.51; Ga -1.93 0.64 -1.14; Ga 1.28 0.85 -1.81; O -1.80 1.93 0.33; O -0.51 0.92 -2.47; O -0.37 0.07 2.85; O 1.86 -1.71 1.38; O 1.78 -0.87 -2.33; O 2.10 2.31 -0.92; O 1.24 2.30 2.07; O -2.20 -1.08 -2.29; O -3.36 -0.19 0.15; O -1.84 -2.92 -0.06; O 0.81 -3.32 -0.71", "its_own_atoms'_wavenumbers_cm⁻¹": [907, 582, 434, 341, 296, 248], "formation_energy_eV": {"r²SCAN": 3.31, "HSE06": 3.81, "DD-PBE0": 4.89, "HISS": 4.89, "HSE06, relaxed": 3.86}, "of_which_the_images'_correction_in_r²SCAN_eV": 0.49}, {"charge": "+1", "starting_structures": "11, of which 1 trapped their charge on other atoms", "atoms_with_at_least_0.1_of_the_hole's_spin": [{"atom": "O", "its_metals_(and_how_many_O_each_has)": "Ga at 1.92 Å (6 O), In at 2.12 Å (6 O), In at 2.28 Å (6 O)", "Bader_charge_e": -0.86, "spin": 0.7}], "from_the_chosen_site_Å": 0.18, "film's_change": {"furthest_move": "O by 0.25 Å"}, "atoms_within_3.5_Å_xyz": "O 0.00 0.00 0.00; Ga -0.26 -1.02 -1.61; In 0.59 0.16 2.03; In -0.70 2.01 -0.80; O -1.81 -1.63 -0.53; O 1.71 -0.78 -1.77; O -0.30 2.11 1.51; O -0.88 0.62 -2.39; O 2.39 0.77 0.87; O 1.42 -1.98 1.22; O -2.48 1.22 0.10; O 1.40 2.39 -1.39; O -1.48 0.15 2.79; In 3.00 -1.08 0.03; Ga -2.11 1.65 1.88; Ga -3.24 -0.40 -0.41; O 0.56 -3.05 -1.41", "formation_energy_eV": {"r²SCAN": 1.85, "HSE06": 2.26, "DD-PBE0": 2.76, "HISS": 2.71, "HSE06, relaxed": 2.28}, "of_which_the_images'_correction_in_r²SCAN_eV": 0.12, "the_hole_as_it_relaxed_in_HSE06_directly,_with_that_method's_lengths_and_spins": {"atoms_with_at_least_0.1_of_the_hole's_spin": [{"atom": "O", "its_metals_(and_how_many_O_each_has)": "Ga at 1.94 Å (6 O), In at 2.12 Å (6 O), In at 2.31 Å (6 O)", "spin": 0.79}], "from_the_chosen_site_Å": 0.17, "from_the_other_charges'_forms_Å": {"+2": 6.5}, "film's_change": {"furthest_move": "O by 0.26 Å"}, "formation_energy_eV": {"HSE06, relaxed": 2.28}}}], "between_the_charges'_forms_in_r²SCAN_Å": {"+2 and +1": 6.5}, "levels_from_the_conduction_edge_eV": {"(+2/0)": {"r²SCAN": -1.65, "HSE06": -1.91, "DD-PBE0": -2.44, "HISS": -2.44, "HSE06, relaxed": -1.93}, "(+2/+1)": {"r²SCAN": -1.46, "HSE06": -1.55, "DD-PBE0": -2.13, "HISS": -2.18, "HSE06, relaxed": -1.58}, "(+1/0)": {"r²SCAN": -1.85, "HSE06": -2.26, "DD-PBE0": -2.76, "HISS": -2.71, "HSE06, relaxed": -2.28}}, "those_levels_over_the_valence_edge_eV": {"(+2/0)": {"r²SCAN": 0.26, "HSE06": 1.13, "DD-PBE0": 1.78, "HISS": 1.6, "HSE06, relaxed": 1.15}, "(+2/+1)": {"r²SCAN": 0.46, "HSE06": 1.48, "DD-PBE0": 2.1, "HISS": 1.87, "HSE06, relaxed": 1.5}, "(+1/0)": {"r²SCAN": 0.07, "HSE06": 0.78, "DD-PBE0": 1.47, "HISS": 1.33, "HSE06, relaxed": 0.8}}, "correlation_energy_U,_the_second_electron's_level_less_the_first's_eV": {"r²SCAN": -0.39, "HSE06": -0.7, "DD-PBE0": -0.63, "HISS": -0.54, "HSE06, relaxed": -0.69}, "note_on_the_runs": "A run of rough relaxations has up to four, with the time of all and the steps of the longest.", "run_times": ["rough r²SCAN relaxations of a search, in our DFT code, 31 runs (180 atoms): 85 to 1,274 s each on 4 vCPUs (AMD EPYC, Intel Xeon).", "relaxations with a learned potential, and not DFT (180 atoms): 8 s on one shared H100.", "r²SCAN relaxation and single point, in our DFT code, 3 runs (180 atoms): 251 to 702 s each on 8 vCPUs (AMD EPYC, Intel Xeon).", "single points in HSE06, DD-PBE0, HISS, with the search for lower states, in our DFT code, 3 runs (180 atoms): 38 to 101 s each on one H100.", "HSE06 relaxation and single point, in our DFT code, 3 runs (180 atoms): 22 to 48 s each on one H100.", "r²SCAN force constants by finite differences, in our DFT code, 2 runs (180 atoms): 395 to 543 s each on 8 vCPUs (AMD EPYC, Intel Xeon).", "HSE06 relaxation and single point, in our DFT code (180 atoms): 4,567 s on 16 vCPUs (Intel Xeon).", "rough r²SCAN relaxations of a search, in our DFT code (180 atoms): 34 s on 8 vCPUs (AMD EPYC).", "single points in r²SCAN, HSE06, DD-PBE0, HISS, with the search for lower states, in our DFT code (180 atoms): 133 s on one H100.", "single points in HSE06, with the search for lower states, in our DFT code (180 atoms): 40 s on one H100."]}